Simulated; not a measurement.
{"formula": "PbAs2O6", "space_group": "P-31m", "property": "point defect", "of": {"defect": "C on O's site"}, "method": {"name": "HSE06 supercell at one k-point, with the atoms held where r²SCAN left them after a search in PBEsol, and corrected for its size", "program": "VASP 6.6.1, with our DFT code for the band gap and the permittivities, and pydefect 0.10.1 for the correction"}, "notes": ["Charges from +2 to −2 were calculated, in a supercell of 72 atoms whose images lie 9.8 Å apart. There, at one mean-value k-point, away from Γ, VASP relaxed 19 defect structures with PBEsol, and then, with r²SCAN, the best at each charge that the defect held. A relaxation stops, often at its first step in the second functional, once it is predicted to gain under 4 meV more in the first or 8 meV in the second, and that gain is counted. One that runs out of steps may have up to 50 meV left. The size correction (after Kumagai and Oba) uses a static permittivity of 15 to 26 by axis.", "In such a compound of Pb, HSE06's gap may be too wide as well as too narrow, and the levels' depths err with it.", "The remaining notes are on the crystal's structure and ground state.", "The gap in r²SCAN is typically 20 to 30% too narrow, by our tests.", "With spin–orbit coupling a gap in r²SCAN is usually too narrow, so it needn't be nearer the real one than the gap without."], "caution": "Some of these results are doubtful; see the notes after them.", "structure": {"cell": {"a": 4.889, "c": 5.528}, "sites": [["Pb", "1a", 0, 0, 0], ["As", "2d", "1/3", "2/3", 0.5], ["O", "6k", 0.3841, 0, 0.3127]], "relaxed_in": "r²SCAN", "starting_structure": "a calculated one from the Materials Project"}, "values": {"host_band_gap_eV": 3.86, "stable_charges": [2, 0, -2], "further_charges_may_be_stable": true, "transition_levels": [{"charges": "+2/0", "above_valence_band_eV": 1.85, "below_conduction_band_eV": 2.01}, {"charges": "0/-2", "above_valence_band_eV": 2.75, "below_conduction_band_eV": 1.11}]}, "ground_state": {"method": "r²SCAN", "program": "our DFT code", "energy_above_hull_meV_per_atom": 0, "magnetic_order": "none"}, "notes_on_the_results": {"notes": ["VASP then ran HSE06 on six of the defect's structures and on the perfect cell, with the atoms held. Those are the states that were stable in r²SCAN or might become so, and the hybrid hasn't tested any other charge. The valence-band top is the perfect cell's highest level, moved by r²SCAN's step from its k-point to the true top, and the gap of 3.9 eV is HSE06's by our DFT code. These values leave out spin–orbit coupling, which narrows the ground state's gap by 0.17 eV.", "As the Fermi level rises through the gap, the defect's charge goes from +2 to 0, then −2. (+2/0) lies 1.85 eV above the valence-band top and 2.01 eV below the conduction-band bottom. It takes more than one electron at once, but there the charge +1 lies 0.08 eV higher, so near that a negative U isn't shown. (0/−2) lies 2.75 eV above the valence-band top and 1.11 eV below the conduction-band bottom. It takes more than one electron at once (negative U), and there the charge −1 lies 0.18 eV higher.", "Counting from the valence-band top, the study from r²SCAN's energies, in the same gap, has (+2/0) at 1.65 eV; (0/−2) at 2.75 eV.", "At a charge of −2, it has 2 As at 1.89 Å and 1 Pb at 2.32 Å, where O had 2 As at 1.84 Å, and lies 0.3 Å off the site. At a charge of 0, it has 1 O at 1.20 Å, where O had 2 As at 1.84 Å (of which 2 As are now 2.11 Å away), and lies 2.6 Å off the site, and one O atom has moved 1.4 Å away from the defect's site. At a charge of +2, it has 1 O at 1.19 Å and 2 As at 1.94 Å, where O had 2 As at 1.84 Å, and lies 2.0 Å off the site, and one O atom has moved 0.9 Å away from the defect's site.", "At a charge of +2, HSE06 leaves a force of 0.9 eV/Å, net of any in the perfect cell, on an atom, so that state might gain up to some tenths of an eV by relaxing.", "At a charge of 0 and +2 it has moved so far that it is really an interstitial beside a vacancy. Only the nearest neighbours are listed, so longer bonds may be left out."], "on_the_method": {"known_error": "Only two deep acceptors' levels were checked, which were 0.06 and 0.13 eV deeper than measured."}}, "run_times": {"this_property": ["Our DFT code, r²SCAN single point (9 atoms, 81 k-points): 6 s on 4 vCPUs (Intel Xeon).", "Our DFT code, HSE06 single point with band energies (9 atoms, 4×4×4 k-mesh, bands at 1 k-point): 9 s on 16 vCPUs (Intel Xeon).", "Our DFT code, r²SCAN single point with band energies (9 atoms, 6×6×6 k-mesh, bands at 4 k-points): 6 s on 4 vCPUs (Intel Xeon).", "Our DFT code, r²SCAN DFPT Γ-point phonons, permittivity and Born charges with their ground state (9 atoms, 81 k-points, further k-points of its own for the field's response): 8 s on 16 vCPUs (AMD EPYC).", "pydefect, finite-size charge corrections, 30 runs: 2 to 5 s each on 4 vCPUs, summing to 96 s.", "Its runs, timed or not, include those on the perfect crystal, and the semilocal search for the defect's structures."]}}